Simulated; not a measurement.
{"formula": "La3Zn8In3", "space_group": "Immm", "property": "orbital make-up of the electronic states", "method": {"name": "r²SCAN, with Löwdin's projections of the states", "program": "our DFT code", "known_error": "In our tests on 61 crystals, our DFT code and VASP agreed within 0.05 eV on a centre and 1 point on a share nine times in ten, but another choice of orbitals often changes a share by 10 to 60% of itself, and typically moves a centre by 0.1 eV, or by 0.3 for an early metal's d and 0.7 for a metal's p."}, "notes": ["Our DFT code projects the states on free atoms' orbitals, made orthogonal by Löwdin's method, and our own script averages over energy, so counts and shares are approximate.", "A shell's centre is the mean energy of the middle 80% of its filled states, over all its element's atoms, and its marks are the means around their 10% and 90% points. Its count includes its share of the bonds, so a formally empty shell has one too.", "In our tests against measurement (in arXiv:1505.05245 and arXiv:2007.11150), r²SCAN put the d states of Zn and Cd 1.6 to 3.2 eV too high.", "Energies are from the Fermi level, and states are counted down to −12 eV, or −17 for La 5d, Zn 3d, In 5s and In 5p. A shell may have gaps between its marks, so its centre is a mean and needn't be a level. Weight in a distant band can pull a mark far out, and the centre too.", "Densities of states are of both spins, and are converged to about 5%, except beside narrow peaks and in dips. Those at the Fermi level are averaged over about 0.1 eV, so beside a steep edge they take in its tail.", "The rest of the states lies in shells that aren't named, such as most elements' outer s, or in no orbital, as between the atoms. Most metals' empty p shells aren't projected on, so their neighbours' counts and shares take in part of that weight.", "The d shell of La is wide enough to take in part of the neighbours' states, so its weight in the filled states and at the Fermi level can be too high.", "The f shell of La is empty in the free atom, so its count is mixed in from other states, and its weight in the filled states and at the Fermi level depends much on the projection.", "These states are calculated without spin–orbit coupling, which would split In 5p."], "values": {"filled_shells": {"La 5d": {"electrons_per_atom": 2.7, "centre_eV": -1.98, "lower_mark_eV": -6.0, "upper_mark_eV": -0.2}, "La 4f": {"electrons_per_atom": 0.2, "centre_eV": -1.38, "lower_mark_eV": -4.7, "upper_mark_eV": -0.2}, "Zn 3d": {"electrons_per_atom": 10.0, "centre_eV": -7.34, "lower_mark_eV": -7.7, "upper_mark_eV": -6.9}, "In 5s": {"electrons_per_atom": 1.3, "centre_eV": -5.53, "lower_mark_eV": -8.3, "upper_mark_eV": -2.0}, "In 5p": {"electrons_per_atom": 2.5, "centre_eV": -2.64, "lower_mark_eV": -6.6, "upper_mark_eV": -0.5}}, "states_at_the_fermi_level_per_eV_per_atom": 0.43, "mean_states_per_eV_per_atom_in_ranges_from_the_fermi_level": {"−1.5 to 0 eV": 0.55, "−0.3 to 0 eV": 0.55, "0 to 0.3 eV": 0.41, "0 to 1.5 eV": 0.4}, "shares_at_the_fermi_level_percent": {"La 5d": 48, "In 5p": 17, "La 4f": 5, "In 5s": 2, "Zn 3d": 1, "the rest": 27}, "states_at_the_fermi_level_per_eV_per_atom_of_its_element": {"La 5d": 0.96, "La 4f": 0.091, "Zn 3d": 0.01, "In 5s": 0.046, "In 5p": 0.35}}, "structure": {"cell": {"a": 4.475, "b": 9.821, "c": 13.577}, "sites": [["La", "2a", 0, 0, 0], ["La", "4i", 0, 0, 0.3053], ["Zn", "8l", 0, 0.2629, 0.1569], ["Zn", "8l", 0, 0.3719, 0.3353], ["In", "2d", 0.5, 0, 0.5], ["In", "4h", 0, 0.222, 0.5]], "relaxed_in": "r²SCAN", "starting_structure": "a calculated one from the Alexandria database"}, "ground_state": {"method": "r²SCAN", "program": "our DFT code", "energy_above_hull_meV_per_atom": 41, "magnetic_order": "none"}, "notes_on_the_results": {"notes": ["Within 1.5 eV of the Fermi level the density of states, per eV and atom and averaged over about 0.1 eV, is highest (0.65) at −0.30 eV. Within 1.5 eV of the Fermi level it is lowest (0.35) at +1.05 eV."]}, "run_times": {"this_property": ["Our DFT code, r²SCAN single point with density of states (14 atoms, 9×9×9 k-mesh, 16×16×16 k-mesh for the density of states): 2.0 min on 16 vCPUs (AMD EPYC)."]}}